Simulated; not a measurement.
{"series": "Core levels after a step on amorphous SiO₂ with 4.1 OH per nm²: first a precursor of Si binds at O–H and loses OEt as EtOH; and in this step H₂O replaces the grafted group's OEt with OH, releasing EtOH", "what_changes": "the rest of the precursor", "about": "These values are gathered from the members' own records, and the series may have further members that aren't given here. A pair of members is compared in the methods that have both. The methods disagree on it if two put it in opposite orders, each by more than any stated margin, and it's otherwise too close to tell if one is within that margin. Signs are counted likewise. A percentage is null where the mean size is within the margin. Agreement between methods doesn't show that they're right.", "quantities": [{"quantity": "Si 2p3/2 binding energy from the clean face's vacuum level, in eV", "methods_and_checks": ["Plane-wave PAW DFT in VASP 6.6.1, as the difference of total energies with and without a core hole, corrected on a surface for the hole's periodic images. Each functional takes the same structure, which r²SCAN+rVV10 in our DFT code relaxed, mostly from a learned potential's proposal. Each element's binding energies are tied to one measured line, so the functionals' agreement on their size shows little, and it's their changes between members that test them. The runs have a frozen core, and on our test molecules r²SCAN's 2p shifts of Al, Si, P and S were on average 6 to 7% larger than all-electron PySCF's, by up to 0.6 eV, and some metals' were off by as large a share or more. A small shift whose initial- and final-state parts nearly cancel can be off by a larger one. A member with unlike atoms of an element gives the sort that its note names. Unless the quantity names an element, that atom can be of another element from one member to the next, as the one that binds comes first. Outside metals each face has its own zero, its vacuum level, so a change of binding energy between faces includes that of their potentials, and spectra wouldn't show it as it stands. Members can differ in their site and coverage, and their own records have the known errors."], "members": [{"member": "Si(OEt)₄", "note": "2p3/2 of Si in C4H11O3Si, bonded to 3 O, and to O of the surface; its sort is unchecked against measurements", "r²SCAN": 108.16, "HSE06": 108.21, "PBEsol": 107.95}, {"member": "SiHMe(OEt)₂", "note": "2p3/2 of Si in CH5OSi, bonded to H, O and C, and to O of the surface; its sort is unchecked against measurements", "r²SCAN": 107.69, "HSE06": 107.73, "PBEsol": 107.56}], "agreement": {"margin": 0.1, "all methods": {"on_each_member's_sign": {"agree": 2, "disagree": 0}, "on_each_pair's_order": {"agree": 1, "disagree": 0}}, "HSE06 against r²SCAN": {"on_each_member's_sign": {"agree": 2, "disagree": 0}, "on_each_pair's_order": {"agree": 1, "disagree": 0}, "mean_difference": 0.045, "mean_absolute_difference_as_percent_of_the_mean_size": 0.0, "mean_absolute_difference_in_changes_between_members_as_percent_of_their_mean_size": 2.1}, "PBEsol against r²SCAN": {"on_each_member's_sign": {"agree": 2, "disagree": 0}, "on_each_pair's_order": {"agree": 1, "disagree": 0}, "mean_difference": -0.17, "mean_absolute_difference_as_percent_of_the_mean_size": 0.2, "mean_absolute_difference_in_changes_between_members_as_percent_of_their_mean_size": 17.0}}}, {"quantity": "O 1s binding energy from the clean face's vacuum level, in eV", "methods_and_checks": ["Plane-wave PAW DFT in VASP 6.6.1, as the difference of total energies with and without a core hole, corrected on a surface for the hole's periodic images. Each functional takes the same structure, which r²SCAN+rVV10 in our DFT code relaxed, mostly from a learned potential's proposal. Each element's binding energies are tied to one measured line, so the functionals' agreement on their size shows little, and it's their changes between members that test them. The runs have a frozen core, and on our test molecules r²SCAN's 2p shifts of Al, Si, P and S were on average 6 to 7% larger than all-electron PySCF's, by up to 0.6 eV, and some metals' were off by as large a share or more. A small shift whose initial- and final-state parts nearly cancel can be off by a larger one. A member with unlike atoms of an element gives the sort that its note names. Unless the quantity names an element, that atom can be of another element from one member to the next, as the one that binds comes first. Outside metals each face has its own zero, its vacuum level, so a change of binding energy between faces includes that of their potentials, and spectra wouldn't show it as it stands. Members can differ in their site and coverage, and their own records have the known errors."], "members": [{"member": "Si(OEt)₄", "note": "1s of O in C4H11O3Si, bonded to C and Si; the mean of 1 at 537.80 and 1 at 538.09 in r²SCAN; its sort is unchecked against measurements", "r²SCAN": 537.94, "HSE06": 537.94, "PBEsol": 538.01}, {"member": "SiHMe(OEt)₂", "note": "1s of O in CH5OSi, bonded to H and Si; its sort is unchecked against measurements", "r²SCAN": 538.74, "HSE06": 538.7, "PBEsol": 538.69}], "agreement": {"margin": 0.1, "all methods": {"on_each_member's_sign": {"agree": 2, "disagree": 0}, "on_each_pair's_order": {"agree": 1, "disagree": 0}}, "HSE06 against r²SCAN": {"on_each_member's_sign": {"agree": 2, "disagree": 0}, "on_each_pair's_order": {"agree": 1, "disagree": 0}, "mean_difference": -0.02, "mean_absolute_difference_as_percent_of_the_mean_size": 0.0, "mean_absolute_difference_in_changes_between_members_as_percent_of_their_mean_size": 5.0}, "PBEsol against r²SCAN": {"on_each_member's_sign": {"agree": 2, "disagree": 0}, "on_each_pair's_order": {"agree": 1, "disagree": 0}, "mean_difference": 0.01, "mean_absolute_difference_as_percent_of_the_mean_size": 0.0, "mean_absolute_difference_in_changes_between_members_as_percent_of_their_mean_size": 15.0}}}, {"quantity": "C 1s binding energy from the clean face's vacuum level, in eV", "methods_and_checks": ["Plane-wave PAW DFT in VASP 6.6.1, as the difference of total energies with and without a core hole, corrected on a surface for the hole's periodic images. Each functional takes the same structure, which r²SCAN+rVV10 in our DFT code relaxed, mostly from a learned potential's proposal. Each element's binding energies are tied to one measured line, so the functionals' agreement on their size shows little, and it's their changes between members that test them. The runs have a frozen core, and on our test molecules r²SCAN's 2p shifts of Al, Si, P and S were on average 6 to 7% larger than all-electron PySCF's, by up to 0.6 eV, and some metals' were off by as large a share or more. A small shift whose initial- and final-state parts nearly cancel can be off by a larger one. A member with unlike atoms of an element gives the sort that its note names. Unless the quantity names an element, that atom can be of another element from one member to the next, as the one that binds comes first. Outside metals each face has its own zero, its vacuum level, so a change of binding energy between faces includes that of their potentials, and spectra wouldn't show it as it stands. Members can differ in their site and coverage, and their own records have the known errors."], "members": [{"member": "Si(OEt)₄", "note": "1s of C in C4H11O3Si, bonded to 2 H, O and C; its sort is unchecked against measurements", "r²SCAN": 292.14, "HSE06": 292.19, "PBEsol": 292.09}, {"member": "SiHMe(OEt)₂", "note": "1s of C in CH5OSi, bonded to 3 H and Si; its sort is unchecked against measurements", "r²SCAN": 290.13, "HSE06": 290.16, "PBEsol": 290.16}], "agreement": {"margin": 0.1, "all methods": {"on_each_member's_sign": {"agree": 2, "disagree": 0}, "on_each_pair's_order": {"agree": 1, "disagree": 0}}, "HSE06 against r²SCAN": {"on_each_member's_sign": {"agree": 2, "disagree": 0}, "on_each_pair's_order": {"agree": 1, "disagree": 0}, "mean_difference": 0.04, "mean_absolute_difference_as_percent_of_the_mean_size": 0.0, "mean_absolute_difference_in_changes_between_members_as_percent_of_their_mean_size": 1.0}, "PBEsol against r²SCAN": {"on_each_member's_sign": {"agree": 2, "disagree": 0}, "on_each_pair's_order": {"agree": 1, "disagree": 0}, "mean_difference": -0.01, "mean_absolute_difference_as_percent_of_the_mean_size": 0.0, "mean_absolute_difference_in_changes_between_members_as_percent_of_their_mean_size": 4.0}}}, {"quantity": "shift from the substrate's own line, of a surface atom that the species has changed, in eV", "methods_and_checks": ["Plane-wave PAW DFT in VASP 6.6.1, as the difference of total energies with and without a core hole, corrected on a surface for the hole's periodic images. Each functional takes the same structure, which r²SCAN+rVV10 in our DFT code relaxed, mostly from a learned potential's proposal. Each element's binding energies are tied to one measured line, so the functionals' agreement on their size shows little, and it's their changes between members that test them. The runs have a frozen core, and on our test molecules r²SCAN's 2p shifts of Al, Si, P and S were on average 6 to 7% larger than all-electron PySCF's, by up to 0.6 eV, and some metals' were off by as large a share or more. A small shift whose initial- and final-state parts nearly cancel can be off by a larger one. A member with unlike atoms of an element gives the sort that its note names. Unless the quantity names an element, that atom can be of another element from one member to the next, as the one that binds comes first. Outside metals each face has its own zero, its vacuum level, so a change of binding energy between faces includes that of their potentials, and spectra wouldn't show it as it stands. Members can differ in their site and coverage, and their own records have the known errors."], "members": [{"member": "Si(OEt)₄", "note": "1s of surface O bonded to Si, and to Si of the species; its sort is unchecked against measurements", "r²SCAN": -0.24, "HSE06": -0.22, "PBEsol": -0.22}, {"member": "SiHMe(OEt)₂", "note": "1s of surface O bonded to Si, and to Si of the species; its sort is unchecked against measurements", "r²SCAN": -0.25, "HSE06": -0.25, "PBEsol": -0.22}], "agreement": {"margin": 0.1, "all methods": {"on_each_member's_sign": {"agree": 2, "disagree": 0}, "on_each_pair's_order": {"agree": 0, "disagree": 0, "too_close_to_tell": 1}}, "HSE06 against r²SCAN": {"on_each_member's_sign": {"agree": 2, "disagree": 0}, "on_each_pair's_order": {"agree": 0, "disagree": 0, "too_close_to_tell": 1}, "mean_difference": 0.01, "mean_absolute_difference_as_percent_of_the_mean_size": 4.1, "mean_absolute_difference_in_changes_between_members_as_percent_of_their_mean_size": null}, "PBEsol against r²SCAN": {"on_each_member's_sign": {"agree": 2, "disagree": 0}, "on_each_pair's_order": {"agree": 0, "disagree": 0, "too_close_to_tell": 1}, "mean_difference": 0.025, "mean_absolute_difference_as_percent_of_the_mean_size": 10.2, "mean_absolute_difference_in_changes_between_members_as_percent_of_their_mean_size": null}}}]}